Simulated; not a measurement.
{"formula": "CsCuCrTeSe2", "space_group": "P2_1/m", "property": "relaxed structure and formation energy", "method": {"name": "r²SCAN+rVV10", "program": "dft"}, "notes": ["A learned potential took the relaxation's first steps, and DFT finished it. No distortion of lower symmetry was looked for, except any that an order of spins or orbitals brings, so the crystal may be unstable against one.", "The values with spin–orbit coupling rest on a further run, with no atom moved and the spins started along c. All the others leave it out.", "The hull is built from a list of measured and predicted phases of these elements, in the same method. Most of those were relaxed by a learned potential and then loosely by DFT, which in a few left the potential's cell as it was.", "In our tests the cohesive energies of 22 transition metals missed by 0.4 eV per atom on average, and a compound carries its elements' errors in proportion.", "The states at the Fermi level are averaged over about 0.1 eV.", "A label such as Se1 counts that element's sites, in the structure's order.", "Our list of phases has no other structure of this formula, so none was compared.", "Without a U, r²SCAN+rVV10 can turn an insulating sulfide or selenide with moments into a metal, as r²SCAN did GaV₄S₈ in our tests, though most such metals had no gap in HSE06 either.", "r²SCAN+rVV10 can give a metal moments that are too large, or that the real one lacks, and can choose the wrong order."], "caution": "Some of these results are doubtful; see the notes after them.", "values": {"formation_energy_eV_per_atom": -0.787, "energy_above_hull_meV_per_atom": 24, "cohesive_energy_eV_per_atom": 3.55, "band_gap_eV": 0.0, "states_at_fermi_level_per_eV_per_atom": 0.27, "unenhanced_sommerfeld_coefficient_mJ_per_K2_per_mol_of_atoms": 0.63, "density_g_per_cm3": 5.55, "volume_Å3_per_atom": 26.61, "magnetic_order": "ferromagnetic", "kind_of_order_is_decided_in_this_method": false, "net_moment_μB_per_formula_unit": 2.7, "formation_energy_with_spin_orbit_eV_per_atom": -0.786, "band_gap_with_spin_orbit_eV": 0.0, "states_at_fermi_level_with_spin_orbit_per_eV_per_atom": 0.27, "dimensions_of_bonding": 3, "is_polar": false, "nearest_neighbours_Å": {"Cu–Se": 2.38, "Cr–Se": 2.51, "Cu–Te": 2.59, "Cs–Se": 3.51}, "neighbours": {"Cs": "5 Se (2 at 3.51, 2 at 3.56 and 1 at 3.72 Å), 2 Cs at 3.77 Å, 3 Te (2 at 3.84 and 1 at 4.32 Å) and 2 Cu at 4.24 Å", "Cu": "1 Se at 2.38 Å, 3 Te (1 at 2.59 and 2 at 2.60 Å) and 2 Cu at 2.68 Å [CuSeTe₃ tetrahedron, angles 93 to 118°]", "Cr": "5 Se (1 at 2.51, 2 at 2.54 and 2 at 2.55 Å) and 1 Te at 2.80 Å [CrSe₅Te octahedron, angles 85 to 97°]", "Te": "3 Cu (1 at 2.59 and 2 at 2.60 Å), 1 Cr at 2.80 Å and 3 Cs (2 at 3.84 and 1 at 4.32 Å)", "Se1": "3 Cr (1 at 2.51 and 2 at 2.54 Å) and 2 Cs at 3.51 Å", "Se2": "1 Cu at 2.38 Å, 2 Cr at 2.55 Å and 3 Cs (2 at 3.56 and 1 at 3.72 Å)"}, "shortest_distances_of_other_pairs_Å": {"Cu–Cr": 3.24, "Cr–Cr": 3.7}, "lowest_mixture_of_other_formulas": [{"formula": "CsCr5Se8", "space_group": "C2/m", "share_of_atoms": 0.292, "formation_energy_eV_per_atom": -0.973, "structure_is_from": "the Materials Project"}, {"formula": "CsCu2Te2", "space_group": "I4/mmm", "share_of_atoms": 0.26, "formation_energy_eV_per_atom": -0.524, "structure_is_from": "OQMD"}, {"formula": "CsCr3Se5", "space_group": "C2/m", "share_of_atoms": 0.188, "formation_energy_eV_per_atom": -1.013, "structure_is_by_analogy": true}, {"formula": "CsCu2Se2", "space_group": "I4/mmm", "share_of_atoms": 0.156, "formation_energy_eV_per_atom": -0.67, "structure_is_by_analogy": true}, {"formula": "Cs2Te3", "space_group": "Cmc2_1", "share_of_atoms": 0.104, "formation_energy_eV_per_atom": -0.924, "structure_is_from": "the Materials Project"}], "energy_above_that_mixture_meV_per_atom": 24}, "structure": {"cell": {"a": 9.128, "b": 3.766, "c": 10.28, "beta": 115.37}, "sites": [["Cs", "2e", 0.009, 0.25, 0.2344], ["Cu", "2e", 0.5301, 0.25, 0.601], ["Cr", "2e", 0.473, 0.25, 0.1431], ["Te", "2e", 0.681, 0.25, 0.4372], ["Se", "2e", 0.3481, 0.25, 0.8731], ["Se", "2e", 0.7121, 0.25, 0.8495]], "relaxed_in": "r²SCAN+rVV10", "before_relaxation": {"source": "a calculated one from the Open Quantum Materials Database", "space_group": "P2_1/m", "cell": {"a": 9.169, "b": 3.822, "c": 10.279, "beta": 115}, "sites": [["Cs", "2e", 0.0062, 0.25, 0.2381], ["Cu", "2e", 0.531, 0.25, 0.603], ["Cr", "2e", 0.4691, 0.25, 0.1453], ["Te", "2e", 0.6796, 0.25, 0.4341], ["Se", "2e", 0.3558, 0.25, 0.8753], ["Se", "2e", 0.7151, 0.25, 0.8522]]}}, "notes_on_the_results": {"notes": ["Through its 3 Te and 1 Se, Cu shares edges with 2 Cu and 2 Cr, and corners with 2 Cu (Cu–Te–Cu 93°) and 1 Cr. Through its 1 Te and 5 Se, Cr shares edges with 2 Cu and 4 Cr, and a corner with 1 Cu. That count leaves out Cs.", "The formation energy is relative to bcc Cs, fcc Cu, antiferromagnetic bcc Cr, trigonal Te and trigonal Se.", "The magnetic order is undecided, since the lowest states are too close to rank with confidence.", "Its electrons could fill whole bands, but these overlap the next by at least 1.57 eV."], "on_the_method": {"known_error": "On compounds with a large volume per atom in our tests, it missed measured formation enthalpies by 0.06 eV per atom and volumes by 1.7% on average. Its competing phases and elements may have used any of our builds. Put on one zero, their energies agreed within 0.13 meV per atom in nine of ten, but about one magnetic run in fifty ended in another state."}}, "run_times": {"relaxation_and_ground_state": ["The learned potential PET-OMat, first guess at the structure, which DFT may not use (12 atoms): 8 s on 4 vCPUs (Intel Xeon).", "r²SCAN+rVV10 single point (12 atoms, 32 k-points, spin-polarised): 28 s on 4 vCPUs (Intel Xeon).", "r²SCAN+rVV10 single point, 16 runs: from 9 s (12 atoms, 120 k-points, light settings) to 1.7 min (48 atoms, 32 k-points, spin-polarised, light settings) on 16 vCPUs (Intel Xeon), summing to 10 min.", "r²SCAN+rVV10 relaxation (12 atoms, 120 k-points, spin-polarised, 5 steps): 28 s on 16 vCPUs (Intel Xeon).", "r²SCAN+rVV10 single point with band energies (12 atoms, 280 k-points, bands at 220 k-points, spin-polarised): 2.1 min on 16 vCPUs (AMD EPYC).", "r²SCAN+rVV10 single point with density of states (12 atoms, 70 k-points, 560-point k-mesh for the density of states, spin-polarised): 35 s on 16 vCPUs (Intel Xeon).", "r²SCAN+rVV10+SOC single point with density of states (12 atoms, 70 k-points, 560-point k-mesh for the density of states): 63 s on 16 vCPUs (AMD EPYC).", "Together these used 3.9 vCPU-hours."]}}